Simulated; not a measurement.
{"formula": "Mg3Al2Si3O12", "space_group": "Ia-3d", "property": "the optical frequencies, with the atoms that move in each", "method": {"name": "lattice dynamics at Γ, starting from the crystal as relaxed in revPBE+D3", "program": "our DFT code", "run_in": "revPBE+D3", "as_run": ["Our DFT code calculated the vibrations at Γ by perturbation theory in revPBE+D3, for the relaxed crystal."], "in_general": "The harmonic frequencies at the zone centre of the primitive cell are calculated in the ground state's own method and magnetic order, for a metal or an insulator. They leave out the longitudinal shift, anharmonicity and the rest of the zone, so they can't show that a crystal is stable. Against 15 or more crystals' measurements, r²SCAN's and HSE06's highest frequency was typically 2 or 3% off, more if soft. Our DFT code gives the force constants, or VASP the forces on displaced atoms, from which our own scripts take them. The scripts impose the crystal's symmetry and the acoustic sum rule, and find the modes."}, "notes": ["Our DFT code calculated the vibrations at Γ by perturbation theory in revPBE+D3, for the relaxed crystal."], "structure": {"cell": {"a": 11.469}, "sites": [["Mg", "24c", 0.125, 0, 0.25], ["Al", "16a", 0, 0, 0], ["Si", "24d", 0.375, 0, 0.25], ["O", "96h", 0.0327, 0.5519, 0.3468]], "relaxed_in": "revPBE+D3", "starting_structure": "a measured one from the Crystallography Open Database"}, "values": {"lowest_optical_vibration_at_Γ_in_cm⁻¹": 137, "highest_vibration_at_Γ_without_the_longitudinal_shift_in_cm⁻¹": 1043}, "notes_on_the_results": {"notes": ["Optical vibrations at Γ in cm⁻¹, each with the element that has the largest share of its kinetic energy: 137 (×3, 56% O), 141 (×3, 69% Mg), 141 (73% O), 142 (×3, 77% Mg), 149 (×3, 93% Mg), 174 (×3, 67% Mg), 176 (×3, 76% Mg), 179 (×3, 79% O), 196 (×3, 79% Mg), 203 (×3, 48% O), 205 (×2, 58% O), 205 (×2, 41% Mg), 207 (×3, 32% Mg), 210 (×3, 61% O), 219 (×3, 53% O), 223 (×3, 41% O), 231 (53% Mg), 255 (×3, 46% O), 261 (×3, 84% O), 268 (×3, 85% Mg), 276 (×3, 84% O), 284 (×3, 34% O), 285 (×3, 63% O), 295 (×2, 69% Mg), 309 (83% Mg), 309 (54% O), 310 (×2, 99% O), 313 (66% O), 315 (×3, 65% O), 323 (×3, 83% Mg), 332 (×3, 48% O), 333 (×3, 72% O), 334 (×3, 37% O), 338 (×3, 77% O), 340 (×2, 65% O), 341 (×3, 74% O), 343 (×2, 67% O), 347 (×3, 70% O), 362 (100% O), 368 (×2, 74% O), 368 (51% O), 372 (×3, 58% O), 372 (×2, 75% O), 373 (×3, 87% O), 381 (×3, 79% O), 384 (88% O), 396 (×3, 66% O), 409 (×3, 41% O), 416 (×2, 52% O), 434 (79% O), 444 (×3, 56% Al), 444 (×3, 62% O), 455 (71% O), 465 (×3, 88% O), 466 (×3, 92% O), 482 (×3, 88% O), 491 (×3, 77% O), 491 (×3, 76% O), 498 (×3, 74% O), 499 (×2, 58% O), 507 (72% Al), 510 (×2, 98% O), 521 (×3, 50% Al), 531 (×3, 43% O), 545 (×2, 76% O), 550 (100% O), 561 (×3, 86% O), 564 (63% O), 573 (×3, 45% O), 582 (×3, 92% O), 608 (×2, 74% O), 623 (×3, 67% O), 627 (×3, 80% O), 631 (×3, 63% O), 640 (×2, 60% O), 653 (×3, 59% O), 696 (66% O), 840 (×3, 63% O), 846 (×2, 100% O), 855 (×3, 59% O), 857 (×3, 61% O), 858 (×3, 79% O), 866 (×3, 94% O), 887 (×3, 59% O), 887 (×3, 63% O), 890 (×2, 91% O), 891 (97% O), 895 (×3, 66% O), 904 (100% O), 921 (×2, 57% O), 923 (×2, 54% O), 936 (×3, 70% O), 954 (×3, 68% O), 955 (×3, 60% O), 1009 (65% O), 1024 (59% O), 1043 (×3, 62% O). In a polar crystal these are the transverse frequencies.", "Each element's frequency in cm⁻¹, if one of its atoms moved in every primitive cell, all in step, with the other atoms held, as a root mean square over sites and directions: Mg 266, Al 455, Si 650 and O 570. The root mean square of all the frequencies at Γ, with the three acoustic ones as zero, is 538 cm⁻¹."]}, "run_times": {"this_calculation": ["Our DFT code, revPBE+D3 DFPT Γ-point phonons with their ground state (80 atoms, 3×3×3 k-mesh): 1.7 min on 16 vCPUs (AMD EPYC)."]}}